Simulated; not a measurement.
{"formula": "Sr2TaVO6", "space_group": "I4/m", "property": "band gap and magnetic moments under pressure", "method": {"name": "r²SCAN+U (U = 1 eV on V), from cells of slightly less and more volume with the shape and atoms relaxed, at 0 K", "program": "dft", "known_error": "In our tests of r²SCAN on nine mostly stiff crystals without moments, the gap's dE/d ln V was on average 1.0 eV from the measured one and its dE/dP 7 meV per GPa, though a soft crystal's error per GPa can be many times that, and those tests say nothing of a magnet's slopes."}, "notes": ["The slopes leave out spin–orbit coupling, which can change them.", "The remaining notes are on the crystal's structure and ground state.", "In our tests on oxides, the gap in r²SCAN with a U missed measured ones by 0.5 eV on average, and was about as often too wide as too narrow.", "r²SCAN+U can choose the wrong magnetic order, or give one to a crystal that really has none."], "values": {"gap_slope_with_pressure_meV_per_GPa": -13.5, "gap_slope_with_log_volume_eV": 2.34, "least_direct_gap_slope_with_log_volume_eV": 1.78, "log_moment_slope_with_log_volume": 0.3, "hydrostatic_bulk_modulus_GPa": 173}, "structure": {"cell": {"a": 5.548, "c": 8.092}, "sites": [["Sr", "4d", 0, 0.5, 0.25], ["Ta", "2a", 0, 0, 0], ["V", "2b", 0, 0, 0.5], ["O", "4e", 0, 0, 0.2447], ["O", "8h", 0.2141, 0.286, 0]], "relaxed_in": "r²SCAN+U (U = 1 eV on V)", "starting_structure": "a calculated one from the Materials Project"}, "ground_state": {"method": "r²SCAN+U", "program": "dft", "energy_above_hull_meV_per_atom": 0, "band_gap_eV": 0.77, "band_gap_with_spin_orbit_eV": 0.77, "magnetic_order": "antiferromagnetic"}, "notes_on_the_results": {"notes": ["With 2% less and more volume (steps of 0.02 in ln V), and the shape and atoms relaxed, in the same magnetic order, the pressure changes by +3.60 and −3.30 GPa, which is a bulk modulus of 173 GPa. Each 1% of volume changes a by 0.34% and c by 0.32%.", "The r²SCAN+U gap changes by −47 meV when squeezed and by +46 meV when stretched, so dE/d ln V is 2.34 eV and dE/dP is −13.5 meV per GPa.", "The least direct gap changes by −36 meV when squeezed and by +35 meV when stretched, so its dE/d ln V is 1.78 eV and its dE/dP is −10.3 meV per GPa.", "The integral of the spin density's size, which is 0.21 μB per atom, changes by −0.61% when squeezed and by +0.60% when stretched, so d ln m/d ln V is 0.30."]}, "run_times": {"this_property": ["r²SCAN+U relaxation in a fixed cell, 9 runs (20 atoms, 150 k-points, spin-polarised): from 27 s (1 step) to 94 s (5 steps) on 16 vCPUs (AMD EPYC), summing to 7.9 min.", "r²SCAN+U single point with band energies, 3 runs (20 atoms, 150 k-points, bands at 67 k-points, spin-polarised): 29 to 42 s each on 16 vCPUs (AMD EPYC), summing to 1.7 min.", "Together these used 2.5 vCPU-hours."]}}